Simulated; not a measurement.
{"formula": "HgNpVI6", "space_group": "P312", "property": "band gap", "method": {"name": "HSE06, without phonons or spin–orbit coupling", "program": "dft", "known_error": "We have no test on such magnets, and in our tests on four magnetic dioxides of actinides HSE06 missed the measured gap by 0.3 eV on average."}, "notes": ["The least direct gap is taken within one spin.", "HSE06 can hold up moments and open a false gap in a compound that is really a metal, as many with one d electron or a mixed valence are.", "HSE06 with spin–orbit coupling isn't set up here for magnets.", "Spin–orbit coupling, which is left out, splits a partly filled f shell, and may change this gap markedly.", "The remaining notes are on the crystal's structure and ground state.", "A partly filled 5f shell has several states in r²SCAN, and a calculation can end in one that is up to 0.1 eV per atom above the lowest, with another gap and another ranking of the magnetic orders.", "The ground state's moments on neptunium are the spins alone, without the orbital moments that spin–orbit coupling brings. The real moments on neptunium, and their order, may be quite different, or they may vanish.", "r²SCAN puts the filled 5f levels of neptunium too high and the empty ones too low, so the real gap may be much wider than r²SCAN's, as it was by 1.5 to 2 eV in our tests of three dioxides.", "r²SCAN+U+rVV10 can choose the wrong magnetic order, or give one to a crystal that really has none."], "caution": "The crystal's structure or ground state is in some doubt; see the notes after the results.", "structure": {"cell": {"a": 7.286, "c": 8.678}, "sites": [["Hg", "1a", 0, 0, 0], ["Np", "1d", "1/3", "2/3", 0.5], ["V", "1f", "2/3", "1/3", 0.5], ["I", "6l", 0.3535, 0.0153, 0.6967]], "relaxed_in": "r²SCAN+U+rVV10 (U = 1 eV on V)", "starting_structure": "a calculated one from the Alexandria database"}, "values": {"band_gap_eV": 1.07, "gap_type": "between opposite spins", "valence_top_at": "A", "conduction_bottom_at": "M", "least_direct_gap_eV": 1.33, "least_direct_gap_at": "M", "band_gap_with_spin_orbit_eV": null, "sizes_of_the_largest_moments_within_atomic_spheres_μB": {"Np": 3.23, "V": 2.66}}, "ground_state": {"method": "r²SCAN+U+rVV10", "program": "dft", "energy_above_hull_meV_per_atom": 135, "band_gap_eV": 0.65, "magnetic_order": "ferromagnetic"}, "notes_on_the_results": {"notes": ["The valence top is in the minority spin, and the conduction bottom in the other.", "The remaining notes are on the crystal's structure and ground state.", "The crystal's strongest bonds, judged by their lengths, formed layers before its relaxation, and now form a three-dimensional network."]}, "run_times": {"this_property": ["HSE06 single point with band energies, 2 runs (9 atoms, 3×3×3 k-mesh, bands at 4 k-points, spin-polarised): 3.4 to 33 min each on 16 vCPUs (Intel Xeon).", "PBEsol+U single point, 2 runs (9 atoms, 2×2×2 k-mesh, spin-polarised): 23 to 31 s each on 4 vCPUs (Intel Xeon).", "PBEsol+U search for the lowest filling of the orbitals (9 atoms, 2×2×2 k-mesh, spin-polarised, light settings): 4.0 min on 4 vCPUs (Intel Xeon).", "Together these used 9.9 vCPU-hours."]}}